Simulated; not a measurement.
{"subject": "A step of wet etching: the Si–N bond of Si(NH₂)F₂–NHSiH₃, attacked in water by HF with HCl, with 3 further water molecules", "context": "The cluster is a free molecule that stands for one site of silicon nitride, with no lattice to hold it. The etchant is met in HF–HCl cleans. Clusters and etchants are crossed systematically, so this needn't be a workable etch, and one step's rate isn't a film's etch rate.", "cluster_smiles": "N[Si:1](F)(F)[NH:2][SiH3]", "etchant_smiles": "[FH:3].Cl", "numbered_atoms": "1 is the centre, 2 leaves it, and 3 or an atom like it attacks. Protons on N, O, S and halogens are free to move, so the names are of the starting forms.", "total_charge": 0, "method": {"search": "A learned potential (OrbMol-v2), with a correction for the solvent that we fitted to DFT, searched at random for the complexes, intermediates and saddles, with protons passing directly or by way of the other molecules. It kept only paths on which the named etchant breaks the named bond, though a water may bind the centre too, and which leave the cluster's other bonds whole. So an attack by another of the molecules, on another bond or on a capping group may be faster. Most of that search ran on a quicker network that we taught to copy the potential, which then refined the lowest. All structures are closed shells, so no path by way of radicals, or of the solid's own electrons and holes, was searched.", "structures_and_vibrations": "B3LYP-D4 in PySCF, in a C-PCM continuum of water with SMD's radii (but at least 2 Å for metals), then converged the lowest candidates, followed each saddle downhill to both its ends by relaxations in short steps, and gave the vibrations, by differences of its forces. Its basis is def2-SVP on H to F, and def2-TZVP on heavier atoms without the main groups' f functions, with diffuse functions on N, chalcogens and halogens. Every structure, vibration and energy here is from DFT or beyond. ", "energies": "Final energies are single points by PySCF, in the def2-TZVPD basis with density fitting, in SMD's continuum of water at 25 °C, with SMD18's radii for Br and I and at least 2 Å for each metal. Elements past Kr have def2's scalar-relativistic core potentials, and there is no other relativity, no spin–orbit coupling and no counterpoise correction. The second continuum is C-PCM, with 1.2 times the van der Waals radii (1.32 Å for H, and at least 2.4 Å for metals) and no surface tensions. The values in a vacuum are on the same structures. There most ions with two or more negative charges don't bind their last electrons, which only the basis holds in. CCSD(T) is a composite estimate of its basis limit in a vacuum, with ωB97M-V's solvation energy added: Hartree–Fock in quadruple zeta, MP2's correlation extrapolated from triple and quadruple zeta (both by PySCF), and Psi4's DLPNO-CCSD(T) less its local MP2 in triple zeta, with its normal cut-offs, but for a tight one on pairs and looser ones on triples. The bases are jun-cc-pV(n+d)Z for H, B to F and Al to Cl, cc-pwCVnZ for the d block, and aug-cc-pwCVnZ less its highest diffuse shell for the heavier p block, with core potentials from Cu on. The d block's outer cores and the heavier p block's d shells are correlated, and other cores are frozen. On 14 small reactions of ours, the local approximation was 0.014 eV (0.6% of their mean size) from canonical CCSD(T) on average, and at most 0.04 eV (3%), and bound every complex a little too weakly.", "charges_and_bond_orders": "Charges, Wiberg's bond orders (both in intrinsic atomic orbitals) and frontier levels are ωB97M-V's in SMD. Atoms are numbered by their lines in that point's own structure, and angles are in degrees.", "free_energies": "A free energy adds to each method's energy the zero-point and thermal terms of a rigid rotor and harmonic oscillator, with Grimme's free-rotor entropy for soft modes, at 1 mol/L. Each state is the lowest arrangement that was found for it, with no symmetry number or entropy of conformers, so values are for one bond. Changes of conformer and of hydrogen bonds, the moves of protons away from an intermediate's centre or within the reactants' and products' complexes, and a metal's uptake of water are all taken to be fast.", "barriers_and_rates": "The barrier is the largest rise in free energy along the path, from the separate reactants, their complex, or any intermediate that is reached before that rise's top. B3LYP-D4, with estimated thermal terms, judges which minima off the path are so reached. But where such a minimum seemed deep enough to raise the barrier, and its way in lay within about 30 kJ/mol of that top, ωB97M-V at 25 °C settles it for all methods. Every method's barrier is along the path that is lowest by ωB97M-V, which needn't be its own lowest. Rates are Eyring's, with no tunnelling or recrossing. The continuum is that of pure water at 25 °C at every temperature, which is a rough stand-in for a hot or concentrated bath, and its own entropy is counted in the energy. Bringing molecules together costs a gas's entropy here, so a barrier from the separate reactants probably grows too fast with temperature, by roughly 15 kJ/mol in 100 K, and these rates give no reliable activation energy."}, "known_errors": "These calculations missed their check against measurements, in every method. On 31 measured rates of molecules in water, ωB97M-V's barriers are 13 kJ/mol (17%) off on average, which is over a hundredfold in rate. It orders 49 of 53 clearly different pairs of molecules' rates rightly, but its differences are about as far off as the measured ones are large. Against 19 etch rates of Si, Ge and their compounds, each taken as one site's barrier, it's 27 kJ/mol (30%) off, and orders only 16 of 21 clear pairs rightly, so it doesn't predict selectivities. Its 22 activation energies are 30 kJ/mol (51%) too low on average. No molecule tested an oxidation, fluoride's attack on Si, or any bond of Si or Ge but Si–O, and nothing tested HfO₂, ZrO₂, a low-k film or any III–V compound but AlN. For Si–N bonds, ωB97M-V's barriers are 38 kJ/mol (40%) too low on average against six etch rates of silicon nitride, and they wrongly make it faster than silica in dilute HF. In our own tests, three new searches in place of the one, with an earlier and less thorough way of following them up, moved 102 barriers by 4 kJ/mol (6%) on average, 13 of them by over 10, and by at most 26. Converging and vibrating the structures again in a triple-zeta basis on every atom moved 21 smaller cases' barriers by 1.2 kJ/mol (1.4%) on average, and by at most 4. The forces leave out the grid's response. Adding it, on a finer grid, moved 34 structures' free energies by 0.3 kJ/mol on average (0.4% of a typical barrier), and by at most 3.", "separate_reactants": {"about": "The zero of every level is the cluster alone at 1 mol/L, and the etchant together with its waters at 1 mol/L, each in the continuum. That leaves out the coming together of Cl⁻, H₃O⁺ and HF from a dilute bath, whose free energy is +45 kJ/mol by ωB97M-V at 1 mol/L, from three waters round each.", "cluster": {"centre": "Si2", "centre's_charge": 1.97, "centre's_neighbours": [{"atoms": "Si2–N5", "group": "NH(Si), which leaves", "length_ang": 1.686, "bond_order": 0.83, "charge": -1.21, "hydrogen_bonds_accepted": 0}, {"atoms": "Si2–N1", "group": "NH₂", "length_ang": 1.676, "bond_order": 0.87, "charge": -1.06, "hydrogen_bonds_accepted": 0, "angle_from_the_leaving_atom": 112}, {"atoms": "Si2–F3", "group": "F", "length_ang": 1.616, "bond_order": 0.62, "charge": -0.59, "hydrogen_bonds_accepted": 0, "angle_from_the_leaving_atom": 107}, {"atoms": "Si2–F4", "group": "F", "length_ang": 1.615, "bond_order": 0.62, "charge": -0.59, "hydrogen_bonds_accepted": 0, "angle_from_the_leaving_atom": 114}], "highest_filled_eV": -10.246, "lowest_empty_eV": 0.798}, "etchant_with_its_waters": {"molecules": "Cl⁻ + HF + H₃O⁺ + 2 H₂O", "highest_filled_eV": -9.801, "imaginary_modes_counted_as_real_per_cm": ["38i"]}}, "mechanism": "associative: the centre takes a new group, and the bond breaks afterwards", "lowest_path_found": [{"point": "the reactants' complex", "molecules": "Si₂H₇N₂F₂⁺ + HF + Cl⁻ + 3 H₂O", "free_energy_at_25_C_kJ_per_mol": {"ωB97M-V": 9.8, "PBE0-D3(BJ)": 5.0, "r²SCAN-D4": 6.5, "LC-ωPBE-D3(BJ)": 10.6, "CCSD(T)": 7.0, "ωB97M-V in C-PCM": 4.5}, "energy_without_thermal_terms_by_ωB97M-V_kJ_per_mol": -53.0, "centre": "Si2", "centre's_charge": 2.01, "centre's_neighbours": [{"atoms": "Si2–N5", "group": "NH(Si), which leaves", "length_ang": 1.657, "bond_order": 0.91, "charge": -1.22, "hydrogen_bonds_accepted": 0}, {"atoms": "Si2–N1", "group": "NH₃", "length_ang": 1.785, "bond_order": 0.62, "charge": -0.83, "hydrogen_bonds_accepted": 0, "angle_from_the_leaving_atom": 111}, {"atoms": "Si2–F3", "group": "F", "length_ang": 1.592, "bond_order": 0.67, "charge": -0.56, "hydrogen_bonds_accepted": 0, "angle_from_the_leaving_atom": 113}, {"atoms": "Si2–F4", "group": "F", "length_ang": 1.595, "bond_order": 0.66, "charge": -0.56, "hydrogen_bonds_accepted": 0, "angle_from_the_leaving_atom": 117}]}, {"point": "saddle 1", "what": "Between the two ends of its descents, Si2–F7 forms.", "unstable_mode_per_cm": "50i", "that_mode_mostly_changes": ["Si2–F7"], "free_energy_at_25_C_kJ_per_mol": {"ωB97M-V": 12.5, "PBE0-D3(BJ)": 12.7, "r²SCAN-D4": 10.6, "LC-ωPBE-D3(BJ)": 14.4, "CCSD(T)": 11.2, "ωB97M-V in C-PCM": 8.5}, "energy_without_thermal_terms_by_ωB97M-V_kJ_per_mol": -52.7, "centre": "Si2", "centre's_charge": 2.02, "centre's_neighbours": [{"atoms": "Si2–N5", "group": "NH(Si), which leaves", "length_ang": 1.659, "bond_order": 0.89, "charge": -1.21, "hydrogen_bonds_accepted": 0}, {"atoms": "Si2–N1", "group": "NH₃", "length_ang": 1.786, "bond_order": 0.6, "charge": -0.83, "hydrogen_bonds_accepted": 0, "angle_from_the_leaving_atom": 113}, {"atoms": "Si2–F3", "group": "F", "length_ang": 1.592, "bond_order": 0.66, "charge": -0.56, "hydrogen_bonds_accepted": 0, "angle_from_the_leaving_atom": 110}, {"atoms": "Si2–F4", "group": "F", "length_ang": 1.592, "bond_order": 0.66, "charge": -0.56, "hydrogen_bonds_accepted": 0, "angle_from_the_leaving_atom": 117}, {"atoms": "Si2–F7", "group": "F", "length_ang": 3.092, "bond_order": 0, "charge": -0.65, "hydrogen_bonds_accepted": 2, "angle_from_the_leaving_atom": 76}]}, {"point": "intermediate 1", "what": "an adduct", "molecules": "Si₂H₇N₂F₃ + Cl⁻ + H₃O⁺ + 2 H₂O", "free_energy_at_25_C_kJ_per_mol": {"ωB97M-V": -46.8, "PBE0-D3(BJ)": -40.1, "r²SCAN-D4": -45.9, "LC-ωPBE-D3(BJ)": -41.3, "CCSD(T)": -48.6, "ωB97M-V in C-PCM": -41.6}, "energy_without_thermal_terms_by_ωB97M-V_kJ_per_mol": -130.6, "centre": "Si2", "centre's_charge": 1.96, "centre's_neighbours": [{"atoms": "Si2–N5", "group": "NH(Si), which leaves", "length_ang": 1.702, "bond_order": 0.81, "charge": -1.2, "hydrogen_bonds_accepted": 0}, {"atoms": "Si2–N1", "group": "NH₃", "length_ang": 1.947, "bond_order": 0.46, "charge": -0.78, "hydrogen_bonds_accepted": 0, "angle_from_the_leaving_atom": 93}, {"atoms": "Si2–F3", "group": "F", "length_ang": 1.683, "bond_order": 0.53, "charge": -0.62, "hydrogen_bonds_accepted": 0, "angle_from_the_leaving_atom": 93}, {"atoms": "Si2–F4", "group": "F", "length_ang": 1.638, "bond_order": 0.59, "charge": -0.6, "hydrogen_bonds_accepted": 0, "angle_from_the_leaving_atom": 125}, {"atoms": "Si2–F7", "group": "F", "length_ang": 1.657, "bond_order": 0.56, "charge": -0.58, "hydrogen_bonds_accepted": 1, "angle_from_the_leaving_atom": 121}]}, {"point": "saddle 2", "what": "Between the two ends of its descents, H14 moves from O9 to N5 and H19 moves from O11 to O9.", "unstable_mode_per_cm": "856i", "that_mode_mostly_changes": ["N5–H14", "O9–H14"], "free_energy_at_25_C_kJ_per_mol": {"ωB97M-V": -35.2, "PBE0-D3(BJ)": -35.7, "r²SCAN-D4": -39.5, "LC-ωPBE-D3(BJ)": -34.6, "CCSD(T)": -37.7, "ωB97M-V in C-PCM": -35.9}, "energy_without_thermal_terms_by_ωB97M-V_kJ_per_mol": -108.3, "centre": "Si2", "centre's_charge": 1.99, "centre's_neighbours": [{"atoms": "Si2–N5", "group": "NH(Si), which leaves", "length_ang": 1.772, "bond_order": 0.66, "charge": -1.1, "hydrogen_bonds_accepted": 1}, {"atoms": "Si2–N1", "group": "NH₃", "length_ang": 1.926, "bond_order": 0.48, "charge": -0.78, "hydrogen_bonds_accepted": 0, "angle_from_the_leaving_atom": 91}, {"atoms": "Si2–F3", "group": "F", "length_ang": 1.627, "bond_order": 0.61, "charge": -0.59, "hydrogen_bonds_accepted": 0, "angle_from_the_leaving_atom": 121}, {"atoms": "Si2–F4", "group": "F", "length_ang": 1.675, "bond_order": 0.54, "charge": -0.61, "hydrogen_bonds_accepted": 0, "angle_from_the_leaving_atom": 92}, {"atoms": "Si2–F7", "group": "F", "length_ang": 1.63, "bond_order": 0.61, "charge": -0.59, "hydrogen_bonds_accepted": 0, "angle_from_the_leaving_atom": 120}], "other_changing_bonds": [{"atoms": "N5–H14", "length_ang": 1.347, "bond_order": 0.38}, {"atoms": "O9–H14", "length_ang": 1.182, "bond_order": 0.45}, {"atoms": "O9–H19", "length_ang": 1.024, "bond_order": 0.66}, {"atoms": "O11–H19", "length_ang": 1.551, "bond_order": 0.18}]}, {"point": "intermediate 2", "what": "an adduct", "molecules": "Si₂H₈N₂F₃⁺ + Cl⁻ + 3 H₂O", "free_energy_at_25_C_kJ_per_mol": {"ωB97M-V": -46.7, "PBE0-D3(BJ)": -42.0, "r²SCAN-D4": -42.7, "LC-ωPBE-D3(BJ)": -43.7, "CCSD(T)": -54.4, "ωB97M-V in C-PCM": -53.4}, "energy_without_thermal_terms_by_ωB97M-V_kJ_per_mol": -127.4, "centre": "Si2", "centre's_charge": 2.01, "centre's_neighbours": [{"atoms": "Si2–N5", "group": "NH₂(Si), which leaves", "length_ang": 1.821, "bond_order": 0.58, "charge": -0.99, "hydrogen_bonds_accepted": 0}, {"atoms": "Si2–N1", "group": "NH₃", "length_ang": 1.906, "bond_order": 0.5, "charge": -0.79, "hydrogen_bonds_accepted": 0, "angle_from_the_leaving_atom": 90}, {"atoms": "Si2–F3", "group": "F", "length_ang": 1.62, "bond_order": 0.62, "charge": -0.58, "hydrogen_bonds_accepted": 0, "angle_from_the_leaving_atom": 117}, {"atoms": "Si2–F4", "group": "F", "length_ang": 1.666, "bond_order": 0.55, "charge": -0.61, "hydrogen_bonds_accepted": 0, "angle_from_the_leaving_atom": 91}, {"atoms": "Si2–F7", "group": "F", "length_ang": 1.622, "bond_order": 0.62, "charge": -0.58, "hydrogen_bonds_accepted": 0, "angle_from_the_leaving_atom": 119}]}, {"point": "saddle 3", "what": "Between the two ends of its descents, Si2–O9 forms.", "unstable_mode_per_cm": "75i", "that_mode_mostly_changes": ["Si2–O9"], "free_energy_at_25_C_kJ_per_mol": {"ωB97M-V": -53.5, "PBE0-D3(BJ)": -39.8, "r²SCAN-D4": -47.6, "LC-ωPBE-D3(BJ)": -45.7, "CCSD(T)": -60.0, "ωB97M-V in C-PCM": -56.4}, "energy_without_thermal_terms_by_ωB97M-V_kJ_per_mol": -136.0, "note": "By ωB97M-V, with the thermal terms, it lies under a neighbouring minimum, and so is no barrier from that side.", "centre": "Si2", "centre's_charge": 2.0, "centre's_neighbours": [{"atoms": "Si2–N5", "group": "NH₂(Si), which leaves", "length_ang": 1.89, "bond_order": 0.53, "charge": -0.94, "hydrogen_bonds_accepted": 0}, {"atoms": "Si2–N1", "group": "NH₃", "length_ang": 1.879, "bond_order": 0.52, "charge": -0.77, "hydrogen_bonds_accepted": 0, "angle_from_the_leaving_atom": 171}, {"atoms": "Si2–F3", "group": "F", "length_ang": 1.628, "bond_order": 0.59, "charge": -0.58, "hydrogen_bonds_accepted": 0, "angle_from_the_leaving_atom": 88}, {"atoms": "Si2–F4", "group": "F", "length_ang": 1.614, "bond_order": 0.61, "charge": -0.59, "hydrogen_bonds_accepted": 0, "angle_from_the_leaving_atom": 94}, {"atoms": "Si2–F7", "group": "F", "length_ang": 1.625, "bond_order": 0.6, "charge": -0.59, "hydrogen_bonds_accepted": 0, "angle_from_the_leaving_atom": 89}, {"atoms": "Si2–O9", "group": "OH₂", "length_ang": 3.053, "bond_order": 0.05, "charge": -0.83, "hydrogen_bonds_accepted": 1, "angle_from_the_leaving_atom": 105}]}, {"point": "intermediate 3", "what": "an adduct", "molecules": "Si₂H₁₀N₂OF₃⁺ + Cl⁻ + 2 H₂O", "free_energy_at_25_C_kJ_per_mol": {"ωB97M-V": -114.6, "PBE0-D3(BJ)": -99.8, "r²SCAN-D4": -110.2, "LC-ωPBE-D3(BJ)": -111.1, "CCSD(T)": -115.8, "ωB97M-V in C-PCM": -114.8}, "energy_without_thermal_terms_by_ωB97M-V_kJ_per_mol": -209.5, "centre": "Si2", "centre's_charge": 1.93, "centre's_neighbours": [{"atoms": "Si2–N5", "group": "NH₂(Si), which leaves", "length_ang": 1.929, "bond_order": 0.48, "charge": -0.93, "hydrogen_bonds_accepted": 0}, {"atoms": "Si2–N1", "group": "NH₃", "length_ang": 1.916, "bond_order": 0.48, "charge": -0.76, "hydrogen_bonds_accepted": 0, "angle_from_the_leaving_atom": 179}, {"atoms": "Si2–F3", "group": "F", "length_ang": 1.68, "bond_order": 0.51, "charge": -0.63, "hydrogen_bonds_accepted": 0, "angle_from_the_leaving_atom": 90}, {"atoms": "Si2–F4", "group": "F", "length_ang": 1.674, "bond_order": 0.53, "charge": -0.63, "hydrogen_bonds_accepted": 0, "angle_from_the_leaving_atom": 90}, {"atoms": "Si2–F7", "group": "F", "length_ang": 1.675, "bond_order": 0.53, "charge": -0.64, "hydrogen_bonds_accepted": 0, "angle_from_the_leaving_atom": 90}, {"atoms": "Si2–O9", "group": "OH₂", "length_ang": 1.829, "bond_order": 0.45, "charge": -0.72, "hydrogen_bonds_accepted": 0, "angle_from_the_leaving_atom": 92}]}, {"point": "saddle 4", "what": "Between the two ends of its descents, Si2–N5 breaks and H21 moves from O11 to O9.", "unstable_mode_per_cm": "72i", "that_mode_mostly_changes": ["Si2–N5"], "free_energy_at_25_C_kJ_per_mol": {"ωB97M-V": -53.5, "PBE0-D3(BJ)": -43.6, "r²SCAN-D4": -55.2, "LC-ωPBE-D3(BJ)": -47.7, "CCSD(T)": -53.4, "ωB97M-V in C-PCM": -49.4}, "energy_without_thermal_terms_by_ωB97M-V_kJ_per_mol": -133.6, "centre": "Si2", "centre's_charge": 2.01, "centre's_neighbours": [{"atoms": "Si2–N5", "group": "NH₂(Si), which leaves", "length_ang": 3.099, "bond_order": 0.05, "charge": -1.02, "hydrogen_bonds_accepted": 0}, {"atoms": "Si2–N1", "group": "NH₃", "length_ang": 1.938, "bond_order": 0.46, "charge": -0.77, "hydrogen_bonds_accepted": 0, "angle_from_the_leaving_atom": 80}, {"atoms": "Si2–F3", "group": "F", "length_ang": 1.63, "bond_order": 0.59, "charge": -0.6, "hydrogen_bonds_accepted": 0, "angle_from_the_leaving_atom": 169}, {"atoms": "Si2–F4", "group": "F", "length_ang": 1.663, "bond_order": 0.56, "charge": -0.62, "hydrogen_bonds_accepted": 0, "angle_from_the_leaving_atom": 95}, {"atoms": "Si2–F7", "group": "F", "length_ang": 1.637, "bond_order": 0.59, "charge": -0.6, "hydrogen_bonds_accepted": 0, "angle_from_the_leaving_atom": 70}, {"atoms": "Si2–O11", "group": "OH", "length_ang": 1.669, "bond_order": 0.68, "charge": -0.85, "hydrogen_bonds_accepted": 1, "angle_from_the_leaving_atom": 73}], "other_changing_bonds": [{"atoms": "O9–H21", "length_ang": 1.046, "bond_order": 0.61}, {"atoms": "O11–H21", "length_ang": 1.471, "bond_order": 0.21}]}, {"point": "the products' complex", "molecules": "SiH₄NOF₃ + SiH₆N⁺ + Cl⁻ + 2 H₂O", "free_energy_at_25_C_kJ_per_mol": {"ωB97M-V": -112.5, "PBE0-D3(BJ)": -104.4, "r²SCAN-D4": -109.9, "LC-ωPBE-D3(BJ)": -108.2, "CCSD(T)": -120.7, "ωB97M-V in C-PCM": -116.0}, "energy_without_thermal_terms_by_ωB97M-V_kJ_per_mol": -196.5, "centre": "Si2", "centre's_charge": 2.01, "centre's_neighbours": [{"atoms": "Si2–N5", "group": "NH₃(Si), which leaves", "length_ang": 3.908, "bond_order": 0, "charge": -0.79, "hydrogen_bonds_accepted": 0}, {"atoms": "Si2–N1", "group": "NH₃", "length_ang": 1.938, "bond_order": 0.46, "charge": -0.79, "hydrogen_bonds_accepted": 0}, {"atoms": "Si2–F3", "group": "F", "length_ang": 1.633, "bond_order": 0.6, "charge": -0.6, "hydrogen_bonds_accepted": 0}, {"atoms": "Si2–F4", "group": "F", "length_ang": 1.636, "bond_order": 0.59, "charge": -0.6, "hydrogen_bonds_accepted": 0}, {"atoms": "Si2–F7", "group": "F", "length_ang": 1.671, "bond_order": 0.55, "charge": -0.63, "hydrogen_bonds_accepted": 0}, {"atoms": "Si2–O9", "group": "OH", "length_ang": 1.644, "bond_order": 0.74, "charge": -0.91, "hydrogen_bonds_accepted": 1}]}], "net_reaction": {"about": "That bond's reaction with the neutral reagent, between separate molecules in the continuum with no explicit water, each at 1 mol/L but for water, which is pure. Against eight measured equilibria, ωB97M-V's net reactions are 28 kJ/mol (109%) too favourable for the four in which HF replaces a borate's OH, and 6 (47%) off on average for the rest. Against the NBS tables (Wagman et al., J. Phys. Chem. Ref. Data 11, Suppl. 2, 1982), ωB97M-V in SMD hydrates a lone HF 14 kJ/mol (43%) too weakly, and a water 4 kJ/mol (16%) too strongly, which by itself makes the side with HF too high.", "smiles": "F + N[Si](F)(F)N[SiH3] >> N[SiH3] + N[Si](F)(F)F", "free_energy_at_25_C_kJ_per_mol": {"ωB97M-V": -58.0, "PBE0-D3(BJ)": -54.3, "r²SCAN-D4": -63.6, "LC-ωPBE-D3(BJ)": -52.3, "CCSD(T)": -59.2, "ωB97M-V in C-PCM": -59.7}, "energy_without_thermal_terms_by_ωB97M-V_kJ_per_mol": -50.5}, "other_saddles_or_held_points": {"about": "These are the structures' own B3LYP-D4 energies, with no thermal terms, above the reactants' complex. None is on the paths above.", "list": [{"between": ["the products' complex", "an adduct"], "is_a_saddle": true, "energy_kJ_per_mol": -50.9, "changing_bonds_ang": ["Si–N 3.23"]}, {"between": ["an adduct", "an adduct"], "is_a_saddle": true, "energy_kJ_per_mol": -36.8, "changing_bonds_ang": ["Si–O 2.90"]}, {"between": ["an adduct", "an adduct"], "is_a_saddle": true, "energy_kJ_per_mol": -32.0, "changing_bonds_ang": ["Si–F 2.42", "F–H 1.08", "O–H 1.29"]}, {"between": ["an adduct", "an adduct"], "is_a_saddle": true, "energy_kJ_per_mol": -25.9, "changing_bonds_ang": ["N–H 1.32", "O–H 1.21"]}, {"between": ["an adduct", "an adduct"], "is_a_saddle": true, "energy_kJ_per_mol": -20.4, "changing_bonds_ang": ["F–H 1.04", "O–H 1.35", "O–H 1.24", "O–H 1.17"]}, {"between": ["the reactants' complex", "an adduct"], "is_a_saddle": true, "energy_kJ_per_mol": 12.2, "changing_bonds_ang": ["Si–O 2.67", "F–H 1.03", "O–H 1.38"]}]}, "starts_in_the_search": 9635, "series": ["Si–NHSiH₃, with NH₂ or F on the centre, in which what changes is the number of F groups on the centre", "Si(NH₂)F₂–NHSiH₃ with each etchant"], "structures_ang": {"the separate cluster": ["N 0.248 1.161 1.427", "Si 1.192 0.328 0.321", "F 2.471 -0.463 0.915", "F 1.914 1.456 -0.581", "N 0.290 -0.795 -0.556", "Si -1.391 -0.720 -1.014", "H 0.493 2.091 1.761", "H -0.384 0.680 2.063", "H 0.787 -1.632 -0.867", "H -2.291 -1.127 0.095", "H -1.588 -1.644 -2.155", "H -1.741 0.665 -1.408"], "the reactants' complex": ["N 0.103 -1.911 0.181", "Si -1.640 -1.543 0.305", "F -2.181 -2.331 1.577", "F -2.272 -2.302 -0.948", "N -1.909 0.089 0.405", "Si -3.123 1.010 1.268", "F 1.376 -0.444 2.007", "Cl 1.041 -0.901 -2.641", "O 0.057 1.620 -1.093", "O 3.626 0.102 -1.137", "O 2.080 1.330 0.636", "H 0.658 -1.402 0.928", "H 0.309 -2.917 0.265", "H -1.264 0.675 -0.161", "H -3.913 1.824 0.314", "H -4.000 0.043 1.964", "H -2.475 1.914 2.247", "H 2.896 -0.243 -1.704", "H 0.492 -1.605 -0.756", "H 0.345 0.943 -1.752", "H -0.122 2.430 -1.595", "H 2.748 0.927 0.004", "H 4.139 0.688 -1.716", "H 1.724 0.442 1.353", "H 1.307 1.562 0.049"], "saddle 1": ["N 0.914 -1.893 0.114", "Si -0.841 -2.171 0.296", "F -1.286 -3.077 -0.936", "F -0.940 -3.101 1.583", "N -1.716 -0.762 0.320", "Si -3.057 -0.221 -0.678", "F 0.696 -0.378 2.291", "Cl 1.194 0.113 -2.260", "O -0.557 2.102 -0.520", "O 1.163 1.772 1.460", "O 3.211 1.332 -0.165", "H 1.207 -1.352 0.965", "H 1.488 -2.744 0.046", "H -1.357 -0.054 0.968", "H -3.973 -1.369 -0.871", "H -3.733 0.870 0.054", "H -2.608 0.254 -2.006", "H 0.927 0.718 1.894", "H 1.115 -1.280 -0.725", "H -0.101 1.509 -1.163", "H -0.532 2.982 -0.927", "H 0.457 1.971 0.771", "H 2.003 1.670 0.916", "H 3.646 2.128 -0.507", "H 2.681 0.982 -0.920"], "intermediate 1": ["N -0.349 0.846 -2.090", "Si 1.378 0.195 -1.471", "F 2.944 -0.226 -1.021", "F 1.833 0.259 -3.043", "N 0.691 -1.165 -0.714", "Si 1.557 -2.444 0.086", "F 1.516 1.639 -0.671", "Cl -2.452 -1.468 0.749", "O -0.138 1.889 1.537", "O -2.234 1.522 0.165", "O -0.214 -0.380 2.601", "H -0.822 0.160 -2.688", "H -1.012 1.091 -1.338", "H -0.326 -1.228 -0.610", "H 2.335 -1.984 1.263", "H 2.494 -3.134 -0.836", "H 0.546 -3.426 0.548", "H -2.461 0.574 0.371", "H -0.240 1.692 -2.659", "H 0.587 1.905 0.874", "H -0.103 0.957 2.031", "H -1.021 1.847 0.993", "H -3.036 2.045 0.320", "H -0.527 -0.352 3.520", "H -0.943 -0.812 2.082"], "saddle 2": ["N 0.802 0.205 -1.689", "Si 1.969 -0.521 -0.340", "F 2.490 -1.582 -1.458", "F 3.055 -1.113 0.790", "N 0.580 -0.903 0.692", "Si 0.714 -2.101 2.010", "F 2.656 0.955 -0.262", "Cl -1.703 -1.879 -1.397", "O -0.335 1.247 1.656", "O -3.122 0.894 -1.362", "O -1.002 2.331 -0.570", "H 0.068 -0.470 -1.968", "H 0.304 1.055 -1.377", "H 0.137 0.246 1.239", "H 1.358 -3.345 1.539", "H -0.679 -2.384 2.426", "H 1.463 -1.501 3.132", "H 1.322 0.460 -2.536", "H -0.613 1.780 0.827", "H -1.150 3.286 -0.647", "H -2.733 -0.016 -1.367", "H -3.836 0.856 -0.706", "H -0.254 -1.145 0.114", "H 0.351 1.760 2.117", "H -1.844 1.884 -0.863"], "intermediate 2": ["N 0.696 0.217 -1.665", "Si 1.925 -0.516 -0.405", "F 2.309 -1.638 -1.510", "F 3.029 -1.133 0.679", "N 0.550 -0.891 0.728", "Si 0.773 -2.120 2.059", "F 2.634 0.942 -0.347", "Cl -1.694 -1.977 -1.183", "O -0.233 1.487 1.853", "O -3.198 0.771 -0.963", "O -1.004 2.324 -0.607", "H -0.036 -0.465 -1.928", "H 0.194 1.061 -1.322", "H 0.248 0.029 1.186", "H 1.342 -3.337 1.455", "H -0.593 -2.358 2.568", "H 1.633 -1.517 3.091", "H 1.176 0.493 -2.530", "H -0.513 1.945 1.021", "H -1.132 3.236 -0.908", "H -2.783 -0.120 -1.062", "H -3.690 0.910 -1.787", "H -0.293 -1.189 0.168", "H 0.521 1.996 2.188", "H -1.859 1.849 -0.779"], "saddle 3": ["N 1.842 2.108 -0.445", "Si 0.099 1.547 -0.023", "F 0.700 0.862 1.326", "F -0.442 3.033 0.299", "N -1.552 0.706 0.349", "Si -2.128 0.577 2.074", "F -0.126 1.200 -1.595", "Cl -1.754 -2.372 -0.357", "O 1.978 -0.736 -0.786", "O 0.972 -2.408 1.232", "O 0.313 -1.947 -2.703", "H 2.324 2.571 0.334", "H 2.373 1.254 -0.682", "H -2.275 1.164 -0.225", "H -3.577 0.301 2.002", "H -1.389 -0.533 2.696", "H -1.856 1.872 2.724", "H 1.886 2.739 -1.253", "H -0.408 -2.093 -2.047", "H -1.539 -0.282 -0.017", "H 0.093 -2.484 0.793", "H 1.465 -1.107 -1.537", "H 1.328 -3.309 1.230", "H 1.741 -1.319 -0.032", "H -0.068 -1.340 -3.356"], "intermediate 3": ["N 2.010 2.182 -0.464", "Si 0.358 1.276 -0.116", "F 0.867 0.961 1.454", "F -0.331 2.739 0.315", "N -1.321 0.396 0.238", "Si -1.858 0.191 1.958", "F -0.067 1.451 -1.726", "Cl -1.778 -2.826 -0.441", "O 1.148 -0.306 -0.584", "O 0.992 -2.377 0.965", "O 0.201 -1.674 -2.574", "H 2.409 2.592 0.387", "H 2.727 1.562 -0.854", "H -2.039 0.924 -0.274", "H -3.267 -0.255 1.902", "H -1.009 -0.834 2.585", "H -1.760 1.500 2.630", "H 1.888 2.949 -1.133", "H -0.506 -2.114 -2.040", "H -1.357 -0.551 -0.190", "H 0.099 -2.646 0.636", "H 0.827 -0.748 -1.442", "H 0.863 -2.181 1.907", "H 1.177 -1.049 0.109", "H -0.273 -1.162 -3.248"], "saddle 4": ["N 0.455 -1.902 -2.036", "Si -0.873 -1.789 -0.629", "F -1.898 -2.680 -1.530", "F -1.887 -1.662 0.683", "N 1.482 -0.282 0.706", "Si 1.088 -0.029 2.367", "F 0.076 -2.844 0.188", "Cl 1.059 1.613 -2.187", "O -2.088 1.622 0.489", "O -0.219 3.250 0.114", "O -1.077 -0.165 -0.952", "H 0.126 -1.516 -2.928", "H 0.717 -2.877 -2.216", "H 2.276 -0.892 0.507", "H 1.006 -1.356 3.025", "H -0.222 0.658 2.452", "H 2.066 0.793 3.139", "H 0.401 3.286 0.861", "H 1.323 -1.405 -1.806", "H -2.133 1.347 1.423", "H -1.733 0.809 -0.065", "H -1.323 2.346 0.406", "H 0.275 2.797 -0.619", "H 1.505 0.518 0.070", "H -0.401 0.358 -1.461"], "the products' complex": ["N 0.610 -2.049 1.309", "Si 1.371 -1.686 -0.436", "F 2.536 -2.769 -0.068", "F -0.031 -2.269 -1.046", "N -0.111 1.815 -1.345", "Si -1.315 0.955 -2.419", "F 1.982 -1.491 -1.979", "Cl -1.615 2.490 1.337", "O 1.543 -0.087 -0.097", "O 0.993 1.004 2.265", "O -1.950 -0.667 1.414", "H 0.410 -3.047 1.432", "H 1.224 -1.780 2.084", "H 0.366 2.597 -1.813", "H -1.993 -0.015 -1.544", "H -2.220 2.002 -2.927", "H -0.524 0.315 -3.485", "H -0.583 2.196 -0.485", "H -0.290 -1.544 1.435", "H 0.196 1.550 2.061", "H 0.627 1.162 -0.987", "H 1.359 0.273 0.816", "H 1.675 1.641 2.527", "H -1.880 0.314 1.373", "H -2.378 -0.911 0.579"]}, "run_times": ["search by a learned potential (OrbMol-v2) plus a model of solvation (25 atoms): 1,130 s on 32 vCPUs (Intel Xeon).", "convergence of saddles, with the descents to their ends, by B3LYP-D4 in C-PCM water, in PySCF, 11 runs (25 atoms): 283 to 1,026 s each on 8 vCPUs (AMD EPYC, Intel Xeon).", "relaxation of the lowest candidates by B3LYP-D4 in C-PCM water, in PySCF, 6 runs (25 atoms): 167 to 502 s each on 8 vCPUs (AMD EPYC, Intel Xeon).", "vibrations by B3LYP-D4 in C-PCM water, in PySCF, 9 runs (25 atoms): 670 to 1,148 s each on 16 vCPUs (AMD EPYC, Intel Xeon).", "def2-TZVPD single points in PySCF, in four functionals in SMD water, and in ωB97M-V also in C-PCM and a vacuum, 20 runs (2 to 25 atoms): 11 to 1,121 s each on 4 vCPUs (AMD EPYC, Intel Xeon).", "search by a learned potential (OrbMol-v2) plus a model of solvation, 2 runs (12 to 13 atoms): 94 to 255 s each on 16 vCPUs (AMD EPYC, Intel Xeon).", "relaxation of the lowest candidates by B3LYP-D4 in C-PCM water, in PySCF, 5 runs (2 to 13 atoms): 12 to 258 s each on 4 vCPUs (AMD EPYC).", "vibrations by B3LYP-D4 in C-PCM water, in PySCF, 5 runs (2 to 13 atoms): 7 to 238 s each on 4 vCPUs (AMD EPYC).", "search by a learned potential (OrbMol-v2) plus a model of solvation, 3 runs (2 to 7 atoms): 11 to 131 s each on 4 vCPUs (AMD EPYC)."]}